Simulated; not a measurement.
{"formula": "Cs2RbEuCl6", "space_group": "R-3m", "property": "relaxed structure and formation energy", "method": {"name": "r²SCAN+rVV10", "program": "dft"}, "notes": ["A learned potential took the relaxation's first steps, and DFT finished it. No distortion of lower symmetry was looked for, except any that an order of spins or orbitals brings, so the crystal may be unstable against one.", "The hull is built from a list of measured and predicted phases of these elements, in the same method. Most of those were relaxed by a learned potential and then loosely by DFT, which in a few left the potential's cell as it was.", "r²SCAN puts Eu's filled 4f levels too high, which narrows the gap of a compound of divalent Eu or closes it, and its volume can be 5% too small. It also binds trivalent Eu too weakly, by about 0.6 eV for each Eu atom beyond its usual error, in our test against measurement.", "Beside the open 4f shell of trivalent Ce, Eu or Yb, the gap in r²SCAN+rVV10 usually opens at the 4f levels, and was 4 to 8 times too narrow in our tests on five oxides.", "r²SCAN+rVV10 can choose the wrong magnetic order, or give one to a crystal that really has none."], "caution": "Some of these results are doubtful; see the notes after them.", "values": {"formation_energy_eV_per_atom": -2.354, "energy_above_hull_meV_per_atom": 44, "cohesive_energy_eV_per_atom": 3.62, "band_gap_eV": 0.49, "gap_is_direct": false, "least_direct_gap_eV": 0.54, "density_g_per_cm3": 3.12, "volume_Å3_per_atom": 38.13, "magnetic_order": "ferromagnetic", "kind_of_order_is_decided_in_this_method": false, "net_moment_μB_per_formula_unit": 6.0, "dimensions_of_bonding": 3, "is_polar": false, "nearest_neighbours_Å": {"Eu–Cl": 2.67, "Rb–Cl": 3.14, "Cs–Cl": 3.56}, "neighbours": {"Cs": "9 Cl (3 at 3.56 and 6 at 3.87 Å)", "Rb": "6 Cl at 3.14 Å [RbCl₆ octahedron, angles 76 to 104°]", "Eu": "6 Cl at 2.67 Å [EuCl₆ octahedron]", "Cl": "1 Eu at 2.67 Å, 1 Rb at 3.14 Å and 3 Cs (1 at 3.56 and 2 at 3.87 Å)"}, "lowest_mixture_of_other_formulas": [{"formula": "Cs3EuCl6", "space_group": "C2/c", "share_of_atoms": 0.667, "formation_energy_eV_per_atom": -2.408, "structure_is_by_analogy": true}, {"formula": "Rb2EuCl5", "space_group": "Pnma", "share_of_atoms": 0.267, "formation_energy_eV_per_atom": -2.4, "structure_is_from": "the Materials Project"}, {"formula": "RbCl", "space_group": "Pm-3m", "share_of_atoms": 0.067, "formation_energy_eV_per_atom": -2.282, "structure_is_from": "the Materials Project"}], "energy_above_that_mixture_meV_per_atom": 44}, "structure": {"cell": {"a": 7.721, "c": 22.158}, "sites": [["Cs", "6c", 0, 0, 0.224], ["Rb", "3a", 0, 0, 0], ["Eu", "3b", 0, 0, 0.5], ["Cl", "18h", 0.1658, 0.8342, 0.5674]], "relaxed_in": "r²SCAN+rVV10", "before_relaxation": {"source": "a calculated one from the Alexandria database", "space_group": "Fm-3m", "cell": {"a": 11.691}, "sites": [["Cs", "8c", 0.25, 0.25, 0.25], ["Rb", "4a", 0, 0, 0], ["Eu", "4b", 0.5, 0.5, 0.5], ["Cl", "24e", 0.2681, 0, 0]]}}, "notes_on_the_results": {"notes": ["The crystal's relaxation moved far from the starting structure.", "The crystal's relaxation began in space group Fm-3m with 10 atoms in the primitive cell, and didn't keep that symmetry.", "The formation energy is relative to bcc Cs, bcc Rb, distorted bcc Eu (antiferromagnetic in r²SCAN+rVV10) and Cl₂ molecules.", "The RbCl in the mixture lies 5 meV per atom below its usual form, which is in space group Fm-3m (COD 9009736).", "Another structure of this formula, one built by analogy with a form of Cs₂RbSmCl₆, in space group Fm-3m, lies 9 meV per atom above the crystal.", "Its Eu has a moment of about 6 μB, which marks it as trivalent, or nearly so. The real trivalent ion has no moment in its ground state, since its orbital moment, which is left out here, cancels its spin. r²SCAN+rVV10 also puts its one empty majority-spin 4f level at or just above the Fermi level, which closes any real gap or makes it far too narrow.", "The magnetic order is undecided, since the lowest states are too close to rank with confidence. The spins lie 7.7 Å or more apart and hardly couple, so they would be paramagnetic at all but the lowest temperatures.", "The starting structure's symmetry leaves electrons in a partly filled degenerate level, so strains that split it were tried too, and led to this state.", "Spin–orbit coupling, which the search of orders leaves out, splits an f shell's levels by itself, so the real crystal may gain nothing by distorting.", "The band gap is indirect, from Γ to the zone-boundary point k = (0, 0, 1.5). Both edges of the gap belong to the majority spin. The least direct gap within one spin lies at the zone-boundary point k = (0, 0, 1.5). Here k is in the reciprocal axes of the conventional cell."], "on_the_method": {"known_error": "On compounds with a large volume per atom in our tests, it missed measured formation enthalpies by 0.06 eV per atom and volumes by 1.7% on average. Its competing phases and elements may have used any of our builds. Put on one zero, their energies agreed within 0.13 meV per atom in nine of ten, but about one magnetic run in fifty ended in another state."}}, "run_times": {"relaxation_and_ground_state": ["The learned potential PET-OMat, first guess at the structure, which DFT may not use (10 atoms): 7 s on 4 vCPUs (Intel Xeon).", "r²SCAN+rVV10 single point, 5 runs (10 atoms, spin-polarised): from 52 s to 71 s (both of those: 4×4×4 k-mesh, light settings) on 4 vCPUs (Intel Xeon), summing to 5.2 min.", "r²SCAN+rVV10 single point, 2 runs (20 atoms, 32 k-points, spin-polarised, light settings): 10 to 15 s each on 16 vCPUs (AMD EPYC).", "r²SCAN+rVV10 relaxation, 4 runs (spin-polarised): from 64 s (10 atoms, 6×6×6 k-mesh, 2 steps) to 2.1 min (20 atoms, 36 k-points, 5 steps) on 16 vCPUs (Intel Xeon), summing to 5.6 min.", "r²SCAN+rVV10 single point, 3 runs (10 atoms, spin-polarised): from 28 s (4×4×4 k-mesh, light settings) to 38 s (100 k-points) on 4 vCPUs (Intel Xeon), summing to 98 s.", "r²SCAN+rVV10 single point, 4 runs (20 atoms, spin-polarised): from 9 s to 16 s (both of those: 32 k-points, light settings) on 16 vCPUs, summing to 49 s.", "r²SCAN+rVV10 relaxation, 2 runs (10 atoms, 4×4×4 k-mesh, spin-polarised): 7 s (2 steps) and 18 s (10 steps) on 16 vCPUs (AMD EPYC).", "r²SCAN+rVV10 single point with band energies, 2 runs (10 atoms, 100 k-points, spin-polarised): 12 s (bands at 14 k-points) and 22 s (bands at 60 k-points) on 16 vCPUs (Intel Xeon).", "Together these used 2.6 vCPU-hours."]}}